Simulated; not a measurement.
{"formula": "ScPt2Au", "space_group": "I4/mmm", "property": "electric field gradients and quadrupole couplings", "method": {"name": "r²SCAN", "program": "dft", "known_error": "These runs use's own PAW data, which differ from the ground state's."}, "notes": ["The gradients are for atoms at rest. Vzz is the tensor's principal value of largest size. A coupling is the size of eQVzz/h, for the isotope's tabulated quadrupole moment Q (Stone, IAEA, INDC(NDS)-0833, 2021).", "Spin–orbit coupling is left out, which can move the gradients at and beside Pt and Au. In our tests it moved some heavy elements' by next to nothing, and Bi's in Bi₂Se₃ by over half.", "We haven't compared a gradient at Pt with measurement, so the known error doesn't cover it."], "caution": "Some of these results are doubtful; see the notes after them.", "values": {"sites": {"Sc": {"Vzz_1e21_V_per_m2": -2.18, "asymmetry": 0.0, "isotope": "45Sc", "quadrupole_coupling_size_MHz": 11.6, "highest_NQR_line_MHz": 2.49}, "Pt": {"Vzz_1e21_V_per_m2": 16.7, "asymmetry": 0.0}, "Au": {"Vzz_1e21_V_per_m2": -24.5, "asymmetry": 0.0, "Vzz_axis": "along c", "isotope": "197Au", "quadrupole_coupling_size_MHz": 324, "highest_NQR_line_MHz": 162}}}, "structure": {"cell": {"a": 4.06, "c": 8.014}, "sites": [["Sc", "2a", 0, 0, 0], ["Pt", "4d", 0, 0.5, 0.25], ["Au", "2b", 0, 0, 0.5]], "relaxed_in": "r²SCAN", "starting_structure": "a calculated one from the Alexandria database"}, "ground_state": {"method": "r²SCAN", "program": "dft", "energy_above_hull_meV_per_atom": 57, "magnetic_order": "none"}, "notes_on_the_results": {"notes": ["By Löwdin's projections in the DFT code, Au's d orbitals hold 9.65 electrons, and dxy + dx²−y² − (dxz + dyz)/2 − dz² is −0.02, with z along the axis of Vzz. These counts move charge from anions to cations, so they compare only between sites with like neighbours, and to about 0.03 electron. A positive imbalance makes Vzz more positive, but uneven p orbitals, which aren't counted, often outweigh it.", "The gradient at Pt is what is left of large parts that cancel.", "The gradient at Au is less sure than the known error says. Those of linear gold(I) were 11 to 38% too small, and those of square-planar gold(III) up to 1.9 mm/s off, most of all where the measured one is near zero.", "At Sc and Pt, a coarser mesh of k-points may change the gradient by up to a quarter, or by 0.04 × 10²¹ V/m² where it is small.", "The remaining notes are on the crystal's structure and ground state.", "Another structure of this formula, one from Alexandria in space group P4/mmm, lies 52 meV per atom below the crystal."]}, "run_times": {"this_property": ["r²SCAN single point with electric field gradients (4 atoms, 16,000 k-points): 2.0 min on 4 vCPUs (Intel Xeon).", "r²SCAN single point with electric field gradients on a coarser k-mesh as a check (4 atoms, 6,400 k-points): 52 s on 4 vCPUs (Intel Xeon).", "r²SCAN single point (4 atoms, 3,456 k-points): 29 s on 4 vCPUs (Intel Xeon).", "Together these used 13 vCPU-minutes."]}}